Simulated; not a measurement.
{"formula": "Cs2AlF6", "space_group": "Fm-3m", "property": "effective masses", "method": {"name": "r²SCAN without spin–orbit coupling or phonons, as the bare bands' conductivity masses, averaged over each edge's carriers at 300 K", "program": "The DFT code and BoltzTraP2 26.3.1"}, "notes": ["The distance to the next band is the least at one k-point, among the states within 0.1 eV of the edge.", "The masses are averaged over magnetic domains.", "A density-of-states mass is that of one band with both spins which would hold as many carriers.", "The moments are held in their order, which a real crystal may have lost at 300 K. Another order, even of nearly the same energy, can halve or double a heavy mass.", "Values are capped at 50 mₑ. A heavier mass is only rough, and the interpolation's noise can make it far too light.", "Coordinates of k are in the reciprocal axes of the conventional cell.", "The remaining notes are on the crystal's structure and ground state.", "By the formula's charges, its anions' p bands have holes, which r²SCAN tends to spread too far. A real crystal would probably trap those, on single anions or between two, and so have a wider gap.", "r²SCAN can choose the wrong magnetic order, or give one to a crystal that really has none."], "caution": "Some of these results are doubtful; see the notes after them.", "structure": {"cell": {"a": 8.967}, "sites": [["Cs", "8c", 0.25, 0.25, 0.25], ["Al", "4a", 0, 0, 0], ["F", "24e", 0.2004, 0, 0]], "relaxed_in": "r²SCAN", "starting_structure": "a calculated one from the Alexandria database"}, "values": {"electron_mass_mₑ": "over 50", "electron_density_of_states_mass_mₑ": 27, "effective_density_of_conduction_states_at_300_K_per_cm3": 3.6e+21, "conduction_bottom_at": "near k = (0.96, 0.5, 0.04)", "distance_to_the_next_conduction_band_of_its_spin_eV": "over 5", "distance_to_the_conduction_bottom_of_the_other_spin_eV": "over 5", "hole_mass_mₑ": "over 50", "hole_density_of_states_mass_mₑ": 29, "effective_density_of_valence_states_at_300_K_per_cm3": 3.9e+21, "valence_top_at": "Γ", "distance_to_the_next_valence_band_of_its_spin_eV": 0.0, "distance_to_the_valence_top_of_the_other_spin_eV": 0.33}, "ground_state": {"method": "r²SCAN", "program": "dft", "energy_above_hull_meV_per_atom": 47, "magnetic_order": "ferromagnetic", "kind_of_order_is_decided_in_this_method": false}, "notes_on_the_results": {"notes": ["Electrons, whose edge lies at a point near k = (0.96, 0.5, 0.04): 150 mₑ in all directions. Their density-of-states mass, that of one band with both spins which would hold as many carriers as all their valleys do, is 27.3 mₑ. At the edge's own wavevector, the next band of its spin lies 9.83 eV higher. Among the states within 0.1 eV of the edge, that vertical distance falls to about 8.07 eV. The other spin's edge lies about 8.09 eV higher.", "Holes, whose edge lies at Γ: 93 mₑ in all directions. Their density-of-states mass, that of one band with both spins which would hold as many carriers as all their valleys do, is 28.9 mₑ. Two bands of one spin meet at the edge, to within 5 meV. The other spin's edge lies about 0.33 eV lower.", "HSE06 puts the conduction bottom near k = (0.95, 0.27, 0.27), so the electrons' masses may differ from these.", "HSE06 puts the valence top near k = (0.95, 0.27, 0.27), so the holes' masses may differ from these.", "The gap of these bands, 0.12 eV, is well under HSE06's, 0.94, so their edges may be other states than the real ones, or have other shapes.", "The remaining notes are on the crystal's structure and ground state.", "The magnetic order is undecided, since the lowest states are too close to rank with confidence.", "A distortion to a lower symmetry strains the crystal by up to 0.9% and shifts atoms by up to 0.01 Å, which is averaged out in the structure that is given."], "on_the_method": {"known_error": "We have no test on magnets or on bands as narrow as its electrons' and holes', whose masses depend strongly on the functional, and whose real carriers often hop as small polarons."}}, "run_times": {"this_property": ["r²SCAN single point with band energies, 4 runs (9 atoms, 6×6×6 k-mesh, spin-polarised): from 5 s (bands at 44 k-points) to 24 s (bands at 320 k-points) on 16 vCPUs, summing to 50 s.", "r²SCAN single point with band energies (9 atoms, 6×6×6 k-mesh, bands at 2 k-points, spin-polarised): 22 s on 4 vCPUs (Intel Xeon).", "BoltzTraP2, band interpolation and Boltzmann transport (9 atoms, 9 bands, 50 irreducible k-points): 6 s on 4 vCPUs (AMD EPYC).", "Together these used 15 vCPU-minutes."]}}